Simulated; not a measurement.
{"material": "amorphous Hf₀.₇Ge₀.₃O₂ on 4H-SiC", "family": "amorphous insulators on GaN and silicon carbide", "design": {"channel": "4H-SiC", "host": "Hf", "guest": "Ge", "share": 0.3, "nitrogen": 0}, "what": "one periodic stack of amorphous Hf₀.₇Ge₀.₃O₂ and 4H-SiC(0001), with two interfaces", "formula": "Hf23C120Ge10H24O78Si120", "method": "Quenched from the melt with the learned potential PET-MAD, and partly relaxed in r²SCAN with the channel's inner planes held. The barriers use this stack's line-up, HSE06 edges for the channel, and dielectric-dependent PBE0 edges for the vibrating glass. The channel is two mirrored halves, whose backs are capped with hydrogen and face each other across a gap.", "check_against_measurements": {"summary": "Barriers for holes were compared with 18 photoemission values from three groups, mostly of simple oxides on GaN. A change of insulator within one group's values was 0.63 eV off, against 1.03 eV for predicting no change, but among the metal oxides alone it was hardly better than predicting no change. Barriers for electrons failed the same check (1.6 eV off, no better than no change), and oxynitrides, the interface's own dipole and the other properties are unchecked.", "properties": {"barrier for holes": {"bar": "missed, with an error in a change of 0.63 eV, where 0.5 was allowed and predicting no change gives 1.03", "least_change_taken_as_resolved": "0.65 eV"}}, "failed": {"barrier for electrons": "an error in a change of 1.63 eV, against a bar of 0.50 and 1.60 for predicting no change"}}, "known_limit": "Against 12 measured cases on GaN and SiC, ten of this method's conduction edges were within about 0.8 eV, as often high as low. MgO's was about 3 eV too low, and that of an oxide of Al and Ti 1.5 eV too high. So a change in the barrier for electrons between insulators was no better than predicting none.", "caveats": ["By our own rule, a cell is partly crystallised if its cations' strongest Bragg peak is over half a perfect crystal's. Glassy ones have 0.15 to 0.4 of it, and some lie between.", "The hybrid's gaps of these glasses can miss those of real films by about 2 eV either way. Silica's is 9.9 eV against a measured 8.9 (Afanas'ev and Stesmans, 2000), and MgO's barriers on GaN are 2.3 eV for holes and 0.1 for electrons, against a measured 1.2 and 2.8 (Supardan and colleagues, 2019)."], "against_photoemission": "This very pair wasn't compared. In the check's HfO₂ on 4H-SiC, the insulator's conduction edge over the channel's valence edge is 0.23 eV above one group's measured value, and the barrier for holes is 0.57 eV above one group's measured value. This design may miss by another amount.", "quench_ps": 13.8, "partly_crystallised": false, "strongest_bragg_peak_of_the_cations": 0.281, "barriers_ev": {"electrons": 1.364, "holes": 1.555}, "r2scan_gap_at_one_k_point_ev": 0.042, "largest_force_left_ev_angstrom": 0.245, "structure_from_learned_potential": {"lattice_angstrom": [[9.228, 5.328, 0.0], [-9.228, 5.328, 0.0], [0.0, 0.0, 45.476]], "sites_fractional": [["Si", 0.9988, 0.5042, 0.6041], ["Si", 0.1639, 0.8356, 0.6003], ["Si", 0.9947, 0.9985, 0.6035], ["Si", 0.1688, 0.336, 0.6036], ["Si", 0.3363, 0.6754, 0.6049], ["Si", 0.3309, 0.1664, 0.6009], ["Si", 0.4965, 0.4987, 0.6031], ["Si", 0.6639, 0.8341, 0.6033], ["Si", 0.4967, 0.0047, 0.6026], ["Si", 0.6649, 0.3328, 0.6018], ["Si", 0.8338, 0.6657, 0.6032], ["Si", 0.8356, 0.1682, 0.6044], ["C", 0.1676, 0.6679, 0.5893], ["C", 0.3314, 0.0014, 0.5871], ["C", 0.1634, 0.1667, 0.5892], ["C", 0.3329, 0.5051, 0.5899], ["C", 0.4996, 0.8375, 0.5894], ["C", 0.4987, 0.3341, 0.5881], ["C", 0.6657, 0.6661, 0.5899], ["C", 0.8305, 1.0, 0.589], ["C", 0.6677, 0.1674, 0.5893], ["C", 0.8319, 0.4999, 0.589], ["C", 0.9958, 0.8334, 0.5883], ["C", 0.0017, 0.3372, 0.5902], ["Si", 0.1672, 0.6662, 0.5477], ["Si", 0.3332, 0.0003, 0.5466], ["Si", 0.1656, 0.1664, 0.5475], ["Si", 0.3329, 0.5013, 0.5479], ["Si", 0.4998, 0.834, 0.5477], ["Si", 0.4999, 0.3338, 0.547], ["Si", 0.6667, 0.6665, 0.5479], ["Si", 0.8326, 1.0, 0.5477], ["Si", 0.6671, 0.1664, 0.5476], ["Si", 0.8332, 0.5, 0.5474], ["Si", 0.9987, 0.8334, 0.5472], ["Si", 0.0004, 0.3342, 0.5481], ["C", 0.1667, 0.5, 0.5335], ["C", 0.3333, 0.8333, 0.5335], ["C", 0.1667, 1.0, 0.5335], ["C", 0.3333, 0.3333, 0.5335], ["C", 0.5, 0.6667, 0.5335], ["C", 0.5, 0.1667, 0.5335], ["C", 0.6667, 0.5, 0.5335], ["C", 0.8333, 0.8333, 0.5335], ["C", 0.6667, 1.0, 0.5335], ["C", 0.8333, 0.3333, 0.5335], ["C", 0.0, 0.6667, 0.5335], ["C", 0.0, 0.1667, 0.5335], ["Si", 0.1667, 0.5, 0.4919], ["Si", 0.3333, 0.8333, 0.4919], ["Si", 0.1667, 1.0, 0.4919], ["Si", 0.3333, 0.3333, 0.4919], ["Si", 0.5, 0.6667, 0.4919], ["Si", 0.5, 0.1667, 0.4919], ["Si", 0.6667, 0.5, 0.4919], ["Si", 0.8333, 0.8333, 0.4919], ["Si", 0.6667, 1.0, 0.4919], ["Si", 0.8333, 0.3333, 0.4919], ["Si", 0.0, 0.6667, 0.4919], ["Si", 0.0, 0.1667, 0.4919], ["C", 0.1667, 0.6667, 0.478], ["C", 0.3333, 0.0, 0.478], ["C", 0.1667, 0.1667, 0.478], ["C", 0.3333, 0.5, 0.478], ["C", 0.5, 0.8333, 0.478], ["C", 0.5, 0.3333, 0.478], ["C", 0.6667, 0.6667, 0.478], ["C", 0.8333, 0.0, 0.478], ["C", 0.6667, 0.1667, 0.478], ["C", 0.8333, 0.5, 0.478], ["C", 0.0, 0.8333, 0.478], ["C", 0.0, 0.3333, 0.478], ["Si", 0.1667, 0.6667, 0.4365], ["Si", 0.3333, 0.0, 0.4365], ["Si", 0.1667, 0.1667, 0.4365], ["Si", 0.3333, 0.5, 0.4365], ["Si", 0.5, 0.8333, 0.4365], ["Si", 0.5, 0.3333, 0.4365], ["Si", 0.6667, 0.6667, 0.4365], ["Si", 0.8333, 0.0, 0.4365], ["Si", 0.6667, 0.1667, 0.4365], ["Si", 0.8333, 0.5, 0.4365], ["Si", 0.0, 0.8333, 0.4365], ["Si", 0.0, 0.3333, 0.4365], ["C", 1.0, 0.5, 0.4228], ["C", 0.1667, 0.8333, 0.4228], ["C", 0.0, 0.0, 0.4228], ["C", 0.1667, 0.3333, 0.4228], ["C", 0.3333, 0.6667, 0.4228], ["C", 0.3333, 0.1667, 0.4228], ["C", 0.5, 0.5, 0.4228], ["C", 0.6667, 0.8333, 0.4228], ["C", 0.5, 1.0, 0.4228], ["C", 0.6667, 0.3333, 0.4228], ["C", 0.8333, 0.6667, 0.4228], ["C", 0.8333, 0.1667, 0.4228], ["Si", 1.0, 0.5, 0.3811], ["Si", 0.1667, 0.8333, 0.3811], ["Si", 0.0, 0.0, 0.3811], ["Si", 0.1667, 0.3333, 0.3811], ["Si", 0.3333, 0.6667, 0.3811], ["Si", 0.3333, 0.1667, 0.3811], ["Si", 0.5, 0.5, 0.3811], ["Si", 0.6667, 0.8333, 0.3811], ["Si", 0.5, 1.0, 0.3811], ["Si", 0.6667, 0.3333, 0.3811], ["Si", 0.8333, 0.6667, 0.3811], ["Si", 0.8333, 0.1667, 0.3811], ["C", 0.1667, 0.6667, 0.3673], ["C", 0.3333, 0.0, 0.3673], ["C", 0.1667, 0.1667, 0.3673], ["C", 0.3333, 0.5, 0.3673], ["C", 0.5, 0.8333, 0.3673], ["C", 0.5, 0.3333, 0.3673], ["C", 0.6667, 0.6667, 0.3673], ["C", 0.8333, 0.0, 0.3673], ["C", 0.6667, 0.1667, 0.3673], ["C", 0.8333, 0.5, 0.3673], ["C", 0.0, 0.8333, 0.3673], ["C", 0.0, 0.3333, 0.3673], ["H", 0.1667, 0.6667, 0.3437], ["H", 0.3333, 0.0, 0.3437], ["H", 0.1667, 0.1667, 0.3437], ["H", 0.3333, 0.5, 0.3437], ["H", 0.5, 0.8333, 0.3437], ["H", 0.5, 0.3333, 0.3437], ["H", 0.6667, 0.6667, 0.3437], ["H", 0.8333, 0.0, 0.3437], ["H", 0.6667, 0.1667, 0.3437], ["H", 0.8333, 0.5, 0.3437], ["H", 0.0, 0.8333, 0.3437], ["H", 0.0, 0.3333, 0.3437], ["Si", 0.9979, 0.5011, 0.0008], ["Si", 0.1678, 0.8315, 0.9999], ["Si", 0.0021, 0.9979, 0.9985], ["Si", 0.1666, 0.3394, 0.9975], ["Si", 0.3364, 0.6694, 0.0012], ["Si", 0.3338, 0.1664, 0.9978], ["Si", 0.4979, 0.4986, 0.9989], ["Si", 0.666, 0.8317, 0.0006], ["Si", 0.5033, 0.0001, 0.9994], ["Si", 0.6682, 0.3387, 0.998], ["Si", 0.8343, 0.6676, 0.9997], ["Si", 0.8358, 0.1688, 0.9994], ["C", 0.1672, 0.6665, 0.0144], ["C", 0.3352, 0.0011, 0.0131], ["C", 0.1677, 0.1699, 0.0119], ["C", 0.3332, 0.4996, 0.0138], ["C", 0.502, 0.8352, 0.0152], ["C", 0.4985, 0.3321, 0.0129], ["C", 0.6654, 0.6648, 0.0139], ["C", 0.8358, 0.0007, 0.0133], ["C", 0.669, 0.1706, 0.013], ["C", 0.8326, 0.5015, 0.0145], ["C", 0.0012, 0.8329, 0.0141], ["C", 0.0006, 0.334, 0.0138], ["Si", 0.1666, 0.6668, 0.0554], ["Si", 0.3338, 0.0006, 0.0547], ["Si", 0.1671, 0.1677, 0.0541], ["Si", 0.3332, 0.4993, 0.055], ["Si", 0.5004, 0.8338, 0.0556], ["Si", 0.4995, 0.3328, 0.0545], ["Si", 0.6662, 0.666, 0.055], ["Si", 0.8341, 0.0003, 0.0548], ["Si", 0.6672, 0.1678, 0.0546], ["Si", 0.8328, 0.5, 0.0552], ["Si", 0.0, 0.8332, 0.055], ["Si", 0.0002, 0.3331, 0.055], ["C", 0.1667, 0.5, 0.0691], ["C", 0.3333, 0.8333, 0.0691], ["C", 0.1667, 1.0, 0.0691], ["C", 0.3333, 0.3333, 0.0691], ["C", 0.5, 0.6667, 0.0691], ["C", 0.5, 0.1667, 0.0691], ["C", 0.6667, 0.5, 0.0691], ["C", 0.8333, 0.8333, 0.0691], ["C", 0.6667, 1.0, 0.0691], ["C", 0.8333, 0.3333, 0.0691], ["C", 0.0, 0.6667, 0.0691], ["C", 0.0, 0.1667, 0.0691], ["Si", 0.1667, 0.5, 0.1107], ["Si", 0.3333, 0.8333, 0.1107], ["Si", 0.1667, 1.0, 0.1107], ["Si", 0.3333, 0.3333, 0.1107], ["Si", 0.5, 0.6667, 0.1107], ["Si", 0.5, 0.1667, 0.1107], ["Si", 0.6667, 0.5, 0.1107], ["Si", 0.8333, 0.8333, 0.1107], ["Si", 0.6667, 1.0, 0.1107], ["Si", 0.8333, 0.3333, 0.1107], ["Si", 0.0, 0.6667, 0.1107], ["Si", 0.0, 0.1667, 0.1107], ["C", 0.1667, 0.6667, 0.1246], ["C", 0.3333, 0.0, 0.1246], ["C", 0.1667, 0.1667, 0.1246], ["C", 0.3333, 0.5, 0.1246], ["C", 0.5, 0.8333, 0.1246], ["C", 0.5, 0.3333, 0.1246], ["C", 0.6667, 0.6667, 0.1246], ["C", 0.8333, 0.0, 0.1246], ["C", 0.6667, 0.1667, 0.1246], ["C", 0.8333, 0.5, 0.1246], ["C", 0.0, 0.8333, 0.1246], ["C", 0.0, 0.3333, 0.1246], ["Si", 0.1667, 0.6667, 0.1661], ["Si", 0.3333, 0.0, 0.1661], ["Si", 0.1667, 0.1667, 0.1661], ["Si", 0.3333, 0.5, 0.1661], ["Si", 0.5, 0.8333, 0.1661], ["Si", 0.5, 0.3333, 0.1661], ["Si", 0.6667, 0.6667, 0.1661], ["Si", 0.8333, 0.0, 0.1661], ["Si", 0.6667, 0.1667, 0.1661], ["Si", 0.8333, 0.5, 0.1661], ["Si", 0.0, 0.8333, 0.1661], ["Si", 0.0, 0.3333, 0.1661], ["C", 1.0, 0.5, 0.1798], ["C", 0.1667, 0.8333, 0.1798], ["C", 0.0, 0.0, 0.1798], ["C", 0.1667, 0.3333, 0.1798], ["C", 0.3333, 0.6667, 0.1798], ["C", 0.3333, 0.1667, 0.1798], ["C", 0.5, 0.5, 0.1798], ["C", 0.6667, 0.8333, 0.1798], ["C", 0.5, 1.0, 0.1798], ["C", 0.6667, 0.3333, 0.1798], ["C", 0.8333, 0.6667, 0.1798], ["C", 0.8333, 0.1667, 0.1798], ["Si", 1.0, 0.5, 0.2215], ["Si", 0.1667, 0.8333, 0.2215], ["Si", 0.0, 0.0, 0.2215], ["Si", 0.1667, 0.3333, 0.2215], ["Si", 0.3333, 0.6667, 0.2215], ["Si", 0.3333, 0.1667, 0.2215], ["Si", 0.5, 0.5, 0.2215], ["Si", 0.6667, 0.8333, 0.2215], ["Si", 0.5, 1.0, 0.2215], ["Si", 0.6667, 0.3333, 0.2215], ["Si", 0.8333, 0.6667, 0.2215], ["Si", 0.8333, 0.1667, 0.2215], ["C", 0.1667, 0.6667, 0.2353], ["C", 0.3333, 0.0, 0.2353], ["C", 0.1667, 0.1667, 0.2353], ["C", 0.3333, 0.5, 0.2353], ["C", 0.5, 0.8333, 0.2353], ["C", 0.5, 0.3333, 0.2353], ["C", 0.6667, 0.6667, 0.2353], ["C", 0.8333, 0.0, 0.2353], ["C", 0.6667, 0.1667, 0.2353], ["C", 0.8333, 0.5, 0.2353], ["C", 0.0, 0.8333, 0.2353], ["C", 0.0, 0.3333, 0.2353], ["H", 0.1667, 0.6667, 0.2589], ["H", 0.3333, 0.0, 0.2589], ["H", 0.1667, 0.1667, 0.2589], ["H", 0.3333, 0.5, 0.2589], ["H", 0.5, 0.8333, 0.2589], ["H", 0.5, 0.3333, 0.2589], ["H", 0.6667, 0.6667, 0.2589], ["H", 0.8333, 0.0, 0.2589], ["H", 0.6667, 0.1667, 0.2589], ["H", 0.8333, 0.5, 0.2589], ["H", 0.0, 0.8333, 0.2589], ["H", 0.0, 0.3333, 0.2589], ["O", 0.7846, 0.6397, 0.8121], ["Hf", 0.3652, 0.261, 0.9037], ["O", 0.3215, 0.0464, 0.9018], ["O", 0.9937, 0.3232, 0.697], ["O", 0.6229, 0.0998, 0.9089], ["Hf", 0.4781, 0.9417, 0.8806], ["O", 0.6325, 0.7343, 0.6907], ["O", 0.1716, 0.8358, 0.9644], ["Hf", 0.6785, 0.9947, 0.9401], ["O", 0.3077, 0.413, 0.9003], ["O", 0.732, 0.1058, 0.798], ["O", 0.4499, 0.8488, 0.6914], ["Hf", 0.2866, 0.8656, 0.6685], ["O", 0.3536, 0.7083, 0.6416], ["Ge", 0.9827, 0.4927, 0.8372], ["O", 0.8807, 0.4709, 0.9102], ["O", 0.9071, 0.9171, 0.8005], ["Ge", 0.981, 0.6769, 0.8994], ["Hf", 0.0255, 0.3962, 0.9336], ["O", 0.1398, 0.9843, 0.7451], ["O", 0.4424, 0.0823, 0.6868], ["O", 0.477, 0.0185, 0.6381], ["O", 0.5416, 0.1482, 0.8575], ["Ge", 0.4803, 0.7098, 0.6721], ["O", 0.3479, 0.2572, 0.7508], ["O", 0.6553, 0.8212, 0.6392], ["Hf", 0.6497, 0.7523, 0.8839], ["O", 0.96, 0.1473, 0.847], ["O", 0.4631, 0.3193, 0.6833], ["O", 0.6672, 0.3663, 0.7881], ["O", 0.9806, 0.6411, 0.8553], ["Hf", 0.3049, 0.1457, 0.7136], ["O", 0.804, 0.6655, 0.8988], ["Hf", 0.7326, 0.2888, 0.8888], ["O", 0.324, 0.1524, 0.9612], ["O", 0.7027, 0.1554, 0.7046], ["Hf", 0.7462, 0.7232, 0.7788], ["O", 0.814, 0.8453, 0.8541], ["O", 0.4312, 0.0579, 0.7394], ["O", 0.8048, 0.3383, 0.8449], ["Hf", 0.1715, 0.9841, 0.9383], ["O", 0.1119, 0.683, 0.6884], ["Ge", 0.3449, 0.3844, 0.6667], ["O", 0.4797, 0.6223, 0.8585], ["Hf", 0.0603, 0.7874, 0.7245], ["O", 0.1291, 0.4765, 0.8472], ["Hf", 0.451, 0.3673, 0.7848], ["O", 0.8125, 0.4487, 0.6887], ["Hf", 0.0004, 0.1821, 0.6703], ["O", 0.5216, 0.9981, 0.9643], ["O", 0.8376, 0.1667, 0.963], ["O", 0.4106, 0.172, 0.8087], ["Hf", 0.6853, 0.5259, 0.9354], ["O", 0.2035, 0.2325, 0.6885], ["O", 0.3472, 0.6743, 0.9663], ["Ge", 0.499, 0.2073, 0.6569], ["O", 0.3079, 0.8762, 0.8567], ["O", 0.16, 0.8373, 0.6356], ["Hf", 0.2994, 0.4435, 0.8528], ["O", 0.8438, 0.6666, 0.6398], ["O", 0.988, 0.4964, 0.9657], ["O", 0.667, 0.3606, 0.9629], ["O", 0.9933, 0.5175, 0.6396], ["O", 0.3384, 0.1714, 0.637], ["Hf", 0.6108, 0.1921, 0.8157], ["Hf", 0.9624, 0.808, 0.8324], ["O", 0.8554, 0.1727, 0.6395], ["O", 0.9788, 0.9927, 0.6391], ["O", 0.5957, 0.9243, 0.7418], ["O", 0.7908, 0.9414, 0.9086], ["O", 0.0158, 0.9882, 0.9633], ["O", 0.4829, 0.4906, 0.6388], ["O", 0.1626, 0.3621, 0.9617], ["Ge", 0.847, 0.3322, 0.7093], ["O", 0.6567, 0.3263, 0.6381], ["Ge", 0.5379, 0.0127, 0.7158], ["O", 0.6315, 0.8221, 0.7953], ["Ge", 0.8453, 0.4893, 0.7729], ["O", 0.9002, 0.0041, 0.693], ["O", 0.4945, 0.4966, 0.9628], ["Hf", 0.3767, 0.5893, 0.9307], ["O", 0.3514, 0.5341, 0.6844], ["O", 0.3337, 0.4042, 0.8121], ["O", 0.1853, 0.944, 0.694], ["O", 0.4616, 0.9747, 0.7958], ["Ge", 0.9375, 0.5997, 0.6678], ["Hf", 0.2844, 0.0455, 0.8485], ["O", 0.4951, 0.8011, 0.9097], ["O", 0.0801, 0.9692, 0.8632], ["Hf", 0.7993, 0.9901, 0.8262], ["Hf", 0.8187, 0.8294, 0.6695], ["O", 0.1934, 0.7765, 0.7544], ["O", 0.8995, 0.7223, 0.6921], ["O", 0.979, 0.5279, 0.7995], ["O", 0.5675, 0.6064, 0.9159], ["O", 0.3283, 0.2543, 0.8614], ["O", 0.9143, 0.2403, 0.9014], ["O", 0.8264, 0.6647, 0.9643], ["O", 0.6312, 0.9357, 0.8565], ["O", 0.878, 0.6555, 0.7556], ["Hf", 0.2754, 0.9629, 0.7739], ["Hf", 0.9691, 0.0823, 0.8874], ["O", 0.5675, 0.557, 0.7667], ["O", 0.1369, 0.1322, 0.9133], ["O", 0.1612, 0.9169, 0.8123], ["O", 0.867, 0.3838, 0.7465], ["O", 0.6654, 0.8361, 0.9652], ["Ge", 0.5894, 0.9428, 0.779], ["O", 0.1865, 0.5579, 0.9155], ["O", 0.5869, 0.3501, 0.9041], ["O", 0.18, 0.33, 0.6399]]}, "structure_after_r2scan": {"lattice_angstrom": [[9.228, 5.328, 0.0], [-9.228, 5.328, 0.0], [0.0, 0.0, 45.476]], "sites_fractional": [["Si", 0.9983, 0.5023, 0.6041], ["Si", 0.1641, 0.834, 0.6005], ["Si", 0.9948, 0.9967, 0.6034], ["Si", 0.1685, 0.3338, 0.6037], ["Si", 0.3357, 0.6727, 0.6046], ["Si", 0.3309, 0.1649, 0.6009], ["Si", 0.4966, 0.4967, 0.6032], ["Si", 0.6631, 0.8317, 0.6035], ["Si", 0.4968, 0.0026, 0.6024], ["Si", 0.6647, 0.331, 0.602], ["Si", 0.8336, 0.6638, 0.6032], ["Si", 0.836, 0.1668, 0.6045], ["C", 0.1666, 0.6659, 0.5893], ["C", 0.3308, 0.9995, 0.5871], ["C", 0.1629, 0.1646, 0.5892], ["C", 0.3324, 0.5026, 0.5899], ["C", 0.4991, 0.8352, 0.5893], ["C", 0.4984, 0.3324, 0.5881], ["C", 0.6652, 0.6642, 0.59], ["C", 0.8296, 0.9978, 0.5891], ["C", 0.6676, 0.1657, 0.5892], ["C", 0.8311, 0.4978, 0.5889], ["C", 0.9958, 0.8316, 0.5883], ["C", 0.0013, 0.3354, 0.5902], ["Si", 0.1673, 0.6661, 0.5477], ["Si", 0.3333, 0.0002, 0.5466], ["Si", 0.1657, 0.1662, 0.5476], ["Si", 0.3331, 0.5011, 0.548], ["Si", 0.5001, 0.834, 0.5477], ["Si", 0.5002, 0.3338, 0.5471], ["Si", 0.6668, 0.6663, 0.548], ["Si", 0.8326, 0.9998, 0.5478], ["Si", 0.6675, 0.1664, 0.5477], ["Si", 0.8331, 0.4998, 0.5475], ["Si", 0.999, 0.8334, 0.5473], ["Si", 0.0007, 0.3342, 0.5482], ["C", 0.1667, 0.5, 0.5335], ["C", 0.3333, 0.8333, 0.5335], ["C", 0.1667, 1.0, 0.5335], ["C", 0.3333, 0.3333, 0.5335], ["C", 0.5, 0.6667, 0.5335], ["C", 0.5, 0.1667, 0.5335], ["C", 0.6667, 0.5, 0.5335], ["C", 0.8333, 0.8333, 0.5335], ["C", 0.6667, 1.0, 0.5335], ["C", 0.8333, 0.3333, 0.5335], ["C", 0.0, 0.6667, 0.5335], ["C", 0.0, 0.1667, 0.5335], ["Si", 0.1667, 0.5, 0.4919], ["Si", 0.3333, 0.8333, 0.4919], ["Si", 0.1667, 1.0, 0.4919], ["Si", 0.3333, 0.3333, 0.4919], ["Si", 0.5, 0.6667, 0.4919], ["Si", 0.5, 0.1667, 0.4919], ["Si", 0.6667, 0.5, 0.4919], ["Si", 0.8333, 0.8333, 0.4919], ["Si", 0.6667, 1.0, 0.4919], ["Si", 0.8333, 0.3333, 0.4919], ["Si", 0.0, 0.6667, 0.4919], ["Si", 0.0, 0.1667, 0.4919], ["C", 0.1667, 0.6667, 0.478], ["C", 0.3333, 0.0, 0.478], ["C", 0.1667, 0.1667, 0.478], ["C", 0.3333, 0.5, 0.478], ["C", 0.5, 0.8333, 0.478], ["C", 0.5, 0.3333, 0.478], ["C", 0.6667, 0.6667, 0.478], ["C", 0.8333, 0.0, 0.478], ["C", 0.6667, 0.1667, 0.478], ["C", 0.8333, 0.5, 0.478], ["C", 0.0, 0.8333, 0.478], ["C", 0.0, 0.3333, 0.478], ["Si", 0.1667, 0.6667, 0.4365], ["Si", 0.3333, 0.0, 0.4365], ["Si", 0.1667, 0.1667, 0.4365], ["Si", 0.3333, 0.5, 0.4365], ["Si", 0.5, 0.8333, 0.4365], ["Si", 0.5, 0.3333, 0.4365], ["Si", 0.6667, 0.6667, 0.4365], ["Si", 0.8333, 0.0, 0.4365], ["Si", 0.6667, 0.1667, 0.4365], ["Si", 0.8333, 0.5, 0.4365], ["Si", 0.0, 0.8333, 0.4365], ["Si", 0.0, 0.3333, 0.4365], ["C", 1.0, 0.5, 0.4228], ["C", 0.1667, 0.8333, 0.4228], ["C", 0.0, 0.0, 0.4228], ["C", 0.1667, 0.3333, 0.4228], ["C", 0.3333, 0.6667, 0.4228], ["C", 0.3333, 0.1667, 0.4228], ["C", 0.5, 0.5, 0.4228], ["C", 0.6667, 0.8333, 0.4228], ["C", 0.5, 1.0, 0.4228], ["C", 0.6667, 0.3333, 0.4228], ["C", 0.8333, 0.6667, 0.4228], ["C", 0.8333, 0.1667, 0.4228], ["Si", 1.0, 0.5, 0.3811], ["Si", 0.1667, 0.8333, 0.3811], ["Si", 0.0, 0.0, 0.3811], ["Si", 0.1667, 0.3333, 0.3811], ["Si", 0.3333, 0.6667, 0.3811], ["Si", 0.3333, 0.1667, 0.3811], ["Si", 0.5, 0.5, 0.3811], ["Si", 0.6667, 0.8333, 0.3811], ["Si", 0.5, 1.0, 0.3811], ["Si", 0.6667, 0.3333, 0.3811], ["Si", 0.8333, 0.6667, 0.3811], ["Si", 0.8333, 0.1667, 0.3811], ["C", 0.1667, 0.6667, 0.3673], ["C", 0.3333, 0.0, 0.3673], ["C", 0.1667, 0.1667, 0.3673], ["C", 0.3333, 0.5, 0.3673], ["C", 0.5, 0.8333, 0.3673], ["C", 0.5, 0.3333, 0.3673], ["C", 0.6667, 0.6667, 0.3673], ["C", 0.8333, 0.0, 0.3673], ["C", 0.6667, 0.1667, 0.3673], ["C", 0.8333, 0.5, 0.3673], ["C", 0.0, 0.8333, 0.3673], ["C", 0.0, 0.3333, 0.3673], ["H", 0.1667, 0.6667, 0.3437], ["H", 0.3333, 0.0, 0.3437], ["H", 0.1667, 0.1667, 0.3437], ["H", 0.3333, 0.5, 0.3437], ["H", 0.5, 0.8333, 0.3437], ["H", 0.5, 0.3333, 0.3437], ["H", 0.6667, 0.6667, 0.3437], ["H", 0.8333, 0.0, 0.3437], ["H", 0.6667, 0.1667, 0.3437], ["H", 0.8333, 0.5, 0.3437], ["H", 0.0, 0.8333, 0.3437], ["H", 0.0, 0.3333, 0.3437], ["Si", 0.9981, 0.5004, 0.0004], ["Si", 0.1694, 0.8327, 0.9988], ["Si", 0.0025, 0.9984, 0.9983], ["Si", 0.1687, 0.3401, 0.9971], ["Si", 0.3385, 0.6696, 0.9997], ["Si", 0.3352, 0.1676, 0.9979], ["Si", 0.5007, 0.5004, 0.9996], ["Si", 0.6689, 0.8338, 0.9996], ["Si", 0.5085, 0.0013, 0.9985], ["Si", 0.6684, 0.3355, 0.999], ["Si", 0.8333, 0.6655, 0.9986], ["Si", 0.8382, 0.1699, 0.0004], ["C", 0.1674, 0.6659, 0.0134], ["C", 0.3367, 0.0002, 0.0125], ["C", 0.1672, 0.1688, 0.012], ["C", 0.3336, 0.4991, 0.0136], ["C", 0.5018, 0.8333, 0.0145], ["C", 0.4985, 0.3313, 0.0134], ["C", 0.6664, 0.6659, 0.0138], ["C", 0.8358, 0.0001, 0.0135], ["C", 0.6697, 0.1688, 0.0137], ["C", 0.8318, 0.4997, 0.0146], ["C", 0.9999, 0.8305, 0.0134], ["C", 0.0024, 0.3341, 0.0141], ["Si", 0.1673, 0.6673, 0.0549], ["Si", 0.3349, 0.0008, 0.0544], ["Si", 0.1674, 0.1681, 0.0541], ["Si", 0.3336, 0.4999, 0.0549], ["Si", 0.5009, 0.834, 0.0552], ["Si", 0.4999, 0.3331, 0.0548], ["Si", 0.6672, 0.6671, 0.055], ["Si", 0.8345, 0.0004, 0.0549], ["Si", 0.6676, 0.1678, 0.0549], ["Si", 0.8334, 0.5006, 0.0552], ["Si", 0.0002, 0.833, 0.0547], ["Si", 0.0012, 0.3339, 0.0552], ["C", 0.1667, 0.5, 0.0691], ["C", 0.3333, 0.8333, 0.0691], ["C", 0.1667, 1.0, 0.0691], ["C", 0.3333, 0.3333, 0.0691], ["C", 0.5, 0.6667, 0.0691], ["C", 0.5, 0.1667, 0.0691], ["C", 0.6667, 0.5, 0.0691], ["C", 0.8333, 0.8333, 0.0691], ["C", 0.6667, 1.0, 0.0691], ["C", 0.8333, 0.3333, 0.0691], ["C", 0.0, 0.6667, 0.0691], ["C", 0.0, 0.1667, 0.0691], ["Si", 0.1667, 0.5, 0.1107], ["Si", 0.3333, 0.8333, 0.1107], ["Si", 0.1667, 1.0, 0.1107], ["Si", 0.3333, 0.3333, 0.1107], ["Si", 0.5, 0.6667, 0.1107], ["Si", 0.5, 0.1667, 0.1107], ["Si", 0.6667, 0.5, 0.1107], ["Si", 0.8333, 0.8333, 0.1107], ["Si", 0.6667, 1.0, 0.1107], ["Si", 0.8333, 0.3333, 0.1107], ["Si", 0.0, 0.6667, 0.1107], ["Si", 0.0, 0.1667, 0.1107], ["C", 0.1667, 0.6667, 0.1246], ["C", 0.3333, 0.0, 0.1246], ["C", 0.1667, 0.1667, 0.1246], ["C", 0.3333, 0.5, 0.1246], ["C", 0.5, 0.8333, 0.1246], ["C", 0.5, 0.3333, 0.1246], ["C", 0.6667, 0.6667, 0.1246], ["C", 0.8333, 0.0, 0.1246], ["C", 0.6667, 0.1667, 0.1246], ["C", 0.8333, 0.5, 0.1246], ["C", 0.0, 0.8333, 0.1246], ["C", 0.0, 0.3333, 0.1246], ["Si", 0.1667, 0.6667, 0.1661], ["Si", 0.3333, 0.0, 0.1661], ["Si", 0.1667, 0.1667, 0.1661], ["Si", 0.3333, 0.5, 0.1661], ["Si", 0.5, 0.8333, 0.1661], ["Si", 0.5, 0.3333, 0.1661], ["Si", 0.6667, 0.6667, 0.1661], ["Si", 0.8333, 0.0, 0.1661], ["Si", 0.6667, 0.1667, 0.1661], ["Si", 0.8333, 0.5, 0.1661], ["Si", 0.0, 0.8333, 0.1661], ["Si", 0.0, 0.3333, 0.1661], ["C", 1.0, 0.5, 0.1798], ["C", 0.1667, 0.8333, 0.1798], ["C", 0.0, 0.0, 0.1798], ["C", 0.1667, 0.3333, 0.1798], ["C", 0.3333, 0.6667, 0.1798], ["C", 0.3333, 0.1667, 0.1798], ["C", 0.5, 0.5, 0.1798], ["C", 0.6667, 0.8333, 0.1798], ["C", 0.5, 1.0, 0.1798], ["C", 0.6667, 0.3333, 0.1798], ["C", 0.8333, 0.6667, 0.1798], ["C", 0.8333, 0.1667, 0.1798], ["Si", 1.0, 0.5, 0.2215], ["Si", 0.1667, 0.8333, 0.2215], ["Si", 0.0, 0.0, 0.2215], ["Si", 0.1667, 0.3333, 0.2215], ["Si", 0.3333, 0.6667, 0.2215], ["Si", 0.3333, 0.1667, 0.2215], ["Si", 0.5, 0.5, 0.2215], ["Si", 0.6667, 0.8333, 0.2215], ["Si", 0.5, 1.0, 0.2215], ["Si", 0.6667, 0.3333, 0.2215], ["Si", 0.8333, 0.6667, 0.2215], ["Si", 0.8333, 0.1667, 0.2215], ["C", 0.1667, 0.6667, 0.2353], ["C", 0.3333, 0.0, 0.2353], ["C", 0.1667, 0.1667, 0.2353], ["C", 0.3333, 0.5, 0.2353], ["C", 0.5, 0.8333, 0.2353], ["C", 0.5, 0.3333, 0.2353], ["C", 0.6667, 0.6667, 0.2353], ["C", 0.8333, 0.0, 0.2353], ["C", 0.6667, 0.1667, 0.2353], ["C", 0.8333, 0.5, 0.2353], ["C", 0.0, 0.8333, 0.2353], ["C", 0.0, 0.3333, 0.2353], ["H", 0.1667, 0.6667, 0.2589], ["H", 0.3333, 0.0, 0.2589], ["H", 0.1667, 0.1667, 0.2589], ["H", 0.3333, 0.5, 0.2589], ["H", 0.5, 0.8333, 0.2589], ["H", 0.5, 0.3333, 0.2589], ["H", 0.6667, 0.6667, 0.2589], ["H", 0.8333, 0.0, 0.2589], ["H", 0.6667, 0.1667, 0.2589], ["H", 0.8333, 0.5, 0.2589], ["H", 0.0, 0.8333, 0.2589], ["H", 0.0, 0.3333, 0.2589], ["O", 0.781, 0.622, 0.8107], ["Hf", 0.3547, 0.2725, 0.9018], ["O", 0.3058, 0.0545, 0.9009], ["O", 0.9915, 0.314, 0.6974], ["O", 0.5915, 0.0537, 0.9078], ["Hf", 0.4666, 0.8989, 0.8786], ["O", 0.6325, 0.7239, 0.6905], ["O", 0.1715, 0.8385, 0.9634], ["Hf", 0.6999, 0.0055, 0.9388], ["O", 0.2547, 0.3904, 0.8951], ["O", 0.7248, 0.0879, 0.7984], ["O", 0.4522, 0.8411, 0.6905], ["Hf", 0.2848, 0.8543, 0.6683], ["O", 0.3516, 0.7017, 0.6413], ["Ge", 0.9643, 0.4744, 0.8373], ["O", 0.867, 0.4416, 0.9087], ["O", 0.8986, 0.8969, 0.8004], ["Ge", 0.9597, 0.6481, 0.8999], ["Hf", 0.002, 0.3747, 0.9338], ["O", 0.1238, 0.9678, 0.7442], ["O", 0.4353, 0.0718, 0.6859], ["O", 0.4774, 0.0148, 0.6379], ["O", 0.5298, 0.1177, 0.8576], ["Ge", 0.4825, 0.7024, 0.6712], ["O", 0.3376, 0.2115, 0.7543], ["O", 0.6525, 0.8165, 0.6396], ["Hf", 0.6317, 0.703, 0.8838], ["O", 0.9331, 0.1235, 0.8486], ["O", 0.4613, 0.3112, 0.6835], ["O", 0.6578, 0.346, 0.7882], ["O", 0.9621, 0.6222, 0.8558], ["Hf", 0.2986, 0.1292, 0.7129], ["O", 0.7728, 0.6298, 0.9001], ["Hf", 0.7044, 0.252, 0.8891], ["O", 0.3235, 0.157, 0.9615], ["O", 0.696, 0.1488, 0.7015], ["Hf", 0.7384, 0.7033, 0.7776], ["O", 0.8018, 0.8195, 0.8545], ["O", 0.426, 0.0422, 0.7379], ["O", 0.7881, 0.3196, 0.8456], ["Hf", 0.1735, 0.9912, 0.9381], ["O", 0.1111, 0.6718, 0.6882], ["Ge", 0.3442, 0.3769, 0.6667], ["O", 0.4766, 0.5896, 0.8543], ["Hf", 0.0594, 0.7733, 0.7256], ["O", 0.115, 0.4639, 0.8459], ["Hf", 0.4402, 0.3454, 0.7857], ["O", 0.8122, 0.4425, 0.689], ["Hf", 0.9988, 0.1749, 0.6702], ["O", 0.5374, 0.0011, 0.9639], ["O", 0.8475, 0.1726, 0.9641], ["O", 0.4059, 0.1578, 0.8105], ["Hf", 0.6622, 0.4951, 0.9368], ["O", 0.2019, 0.2244, 0.6887], ["O", 0.351, 0.6702, 0.9648], ["Ge", 0.4981, 0.2004, 0.6568], ["O", 0.2874, 0.8546, 0.86], ["O", 0.1601, 0.8344, 0.6357], ["Hf", 0.2826, 0.4259, 0.8494], ["O", 0.8429, 0.6622, 0.6397], ["O", 0.9786, 0.485, 0.9656], ["O", 0.662, 0.3425, 0.9637], ["O", 0.9916, 0.5128, 0.6396], ["O", 0.3393, 0.1699, 0.6369], ["Hf", 0.6039, 0.1738, 0.8161], ["Hf", 0.9572, 0.7934, 0.8318], ["O", 0.8553, 0.1687, 0.6396], ["O", 0.978, 0.9883, 0.6391], ["O", 0.6043, 0.9256, 0.7409], ["O", 0.7675, 0.9045, 0.9073], ["O", 0.0123, 0.9885, 0.9631], ["O", 0.4825, 0.4868, 0.6389], ["O", 0.1651, 0.3618, 0.9611], ["Ge", 0.8431, 0.3216, 0.709], ["O", 0.6552, 0.3225, 0.6381], ["Ge", 0.5373, 0.0036, 0.7148], ["O", 0.6236, 0.8049, 0.7927], ["Ge", 0.8338, 0.4702, 0.7729], ["O", 0.8974, 0.9974, 0.6931], ["O", 0.4988, 0.4951, 0.9637], ["Hf", 0.3459, 0.5601, 0.9294], ["O", 0.3521, 0.5278, 0.6841], ["O", 0.3058, 0.3738, 0.8089], ["O", 0.1828, 0.9306, 0.6944], ["O", 0.4555, 0.964, 0.7944], ["Ge", 0.9361, 0.5933, 0.668], ["Hf", 0.2791, 0.0322, 0.8513], ["O", 0.4721, 0.7442, 0.9047], ["O", 0.0682, 0.9561, 0.8635], ["Hf", 0.7846, 0.9634, 0.8256], ["Hf", 0.8194, 0.8229, 0.6696], ["O", 0.1944, 0.7771, 0.756], ["O", 0.9006, 0.7167, 0.6921], ["O", 0.9666, 0.5073, 0.7994], ["O", 0.5074, 0.5156, 0.9112], ["O", 0.3296, 0.2516, 0.8597], ["O", 0.8702, 0.1928, 0.9066], ["O", 0.8151, 0.6481, 0.9633], ["O", 0.61, 0.8993, 0.8526], ["O", 0.8706, 0.6359, 0.7546], ["Hf", 0.2717, 0.9702, 0.774], ["Hf", 0.9507, 0.0464, 0.8867], ["O", 0.5604, 0.5329, 0.7667], ["O", 0.1213, 0.1266, 0.9131], ["O", 0.1588, 0.9092, 0.8133], ["O", 0.8539, 0.3627, 0.7466], ["O", 0.6739, 0.8412, 0.9643], ["Ge", 0.5834, 0.9305, 0.7779], ["O", 0.1622, 0.5445, 0.9171], ["O", 0.5733, 0.3172, 0.9056], ["O", 0.1794, 0.3249, 0.64]]}, "definitions": "The barrier for holes is the channel's valence edge less the insulator's, and that for electrons is the insulator's conduction edge less the channel's. By our own rule, the glass's valence edge passes over one filled level for every 20 anions, which in oxides usually puts it 0.2 to 0.7 eV under the highest, and with nitrogen can put it further. Its conduction edge passes over up to as many empty levels that are spread over fewer than ten atoms.", "run_times": ["r²SCAN and HSE06 on the channel's crystal (8 atoms): 8 s on 16 vCPUs (Intel Xeon).", "melt, quench and vibrations of the glass with PET-MAD, 6 runs (102 atoms): 838 to 933 s each on 4 vCPUs (Intel Xeon).", "r²SCAN relaxation of the glass in the DFT code, 6 runs (102 atoms): 213 to 309 s each on 16 vCPUs (AMD EPYC).", "levels of the glass in the DFT code, once with HSE06 and twice with dielectric-dependent PBE0, 6 runs (102 atoms): 456 to 827 s each on 16 vCPUs (AMD EPYC, Intel Xeon).", "melt and quench of the insulator on the channel with PET-MAD, 10 runs (279 atoms): 1,202 to 2,588 s each on 16 vCPUs (AMD EPYC, Intel Xeon).", "r²SCAN relaxation of the stack in the DFT code, 10 runs (375 atoms): 225 to 1,147 s each on 16 vCPUs (Intel Xeon)."]}